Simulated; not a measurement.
{"formula": "HfTi3N4", "space_group": "Cmmm", "property": "electric field gradients and quadrupole couplings", "method": {"name": "r²SCAN", "program": "dft", "known_error": "In our tests on 74 crystals, 83 quadrupole couplings of various elements lay typically 10% from the measured ones, and within 25% four times in five, though small ones can be far off."}, "notes": ["The gradients are for atoms at rest. Vzz is the tensor's principal value of largest size. A coupling is the size of eQVzz/h, for the isotope's tabulated quadrupole moment Q (Stone, IAEA, INDC(NDS)-0833, 2021). A site's number counts its element's sites in the structure's order.", "Spin–orbit coupling is left out, which can move the gradients at and beside Hf. In our tests it moved some heavy elements' by next to nothing, and Bi's in Bi₂Se₃ by over half."], "caution": "Some of these results are doubtful; see the notes after them.", "values": {"sites": {"Hf": {"Vzz_1e21_V_per_m2": 0.71, "asymmetry": 0.52, "isotope": "177Hf", "quadrupole_coupling_size_MHz": 57.8, "highest_NQR_line_MHz": 12.0}, "Ti1": {"Vzz_1e21_V_per_m2": -0.01}, "Ti2": {"Vzz_1e21_V_per_m2": -0.25, "asymmetry": 0.16, "isotope": "49Ti", "quadrupole_coupling_size_MHz": 1.52, "highest_NQR_line_MHz": 0.325}, "N1": {"Vzz_1e21_V_per_m2": 0.67, "asymmetry": 0.02, "Vzz_axis": "along b (towards a neighbouring Ti)", "isotope": "14N", "quadrupole_coupling_size_MHz": 0.332, "highest_NQR_line_MHz": 0.251}, "N2": {"Vzz_1e21_V_per_m2": -0.72, "asymmetry": 0.05, "Vzz_axis": "along b (along its bonds to Hf and Ti)", "isotope": "14N", "quadrupole_coupling_size_MHz": 0.355, "highest_NQR_line_MHz": 0.271}}}, "structure": {"cell": {"a": 6.098, "b": 8.631, "c": 3.06}, "sites": [["Hf", "2a", 0, 0, 0], ["Ti", "2b", 0.5, 0, 0], ["Ti", "4f", 0.25, 0.25, 0.5], ["N", "4h", 0.2571, 0, 0.5], ["N", "4i", 0, 0.2537, 0]], "relaxed_in": "r²SCAN", "starting_structure": "a calculated one from the Alexandria database"}, "ground_state": {"method": "r²SCAN", "program": "dft", "energy_above_hull_meV_per_atom": 31, "magnetic_order": "none"}, "notes_on_the_results": {"notes": ["By Löwdin's projections, N1's p orbital along the axis of Vzz holds 1.42 electrons, and the two across it 1.44 each on average; N2's p orbital along the axis of Vzz holds 1.45 electrons, and the two across it 1.43 each on average. These counts move charge from anions to cations, so they compare only between sites with like neighbours, and to about 0.03 electron. In our tests an imbalance of under 0.2 electron followed the gradient poorly.", "At Hf, Ti1 and Ti2, a coarser mesh of k-points may change the gradient by up to a quarter, or by 0.04 × 10²¹ V/m² where it is small.", "At Ti1 the asymmetry comes out as 0.00, and 49Ti's coupling and highest NQR line as 0.053 and 0.011 MHz. Only Vzz is given as a value, and it shows only that the gradient is near zero, since in a metal so small a one may be mostly the k-mesh's noise."]}, "run_times": {"this_property": ["r²SCAN single point with electric field gradients, 2 runs (8 atoms): 11 s (2,448 k-points) and 15 s (4,800 k-points) on 16 vCPUs (AMD EPYC).", "r²SCAN single point (8 atoms, 1,024 k-points): 16 s on 4 vCPUs (AMD EPYC).", "Together these used 8.0 vCPU-minutes."]}}